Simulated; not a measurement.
{"formula": "Ca2IrPd3As4", "space_group": "P-4m2", "property": "Bader charges", "method": {"name": "r²SCAN, with Bader's analysis of the density", "program": "our DFT code", "known_error": "In our tests on over 100 crystals, our DFT code's and VASP's mean charges of an element differed by 0.01 e in the median, and by about 0.3 e at most, in perchlorates, where our DFT code's match a calculation with all the electrons."}, "notes": ["Sites are numbered by element in the order of the structure's list, and are given only where an element's atoms differ by 0.05 e or more.", "A Bader charge is not an oxidation state: in a salt it's usually smaller, and in an alloy it also counts how the atoms share the space.", "Our own script averages the atoms' charges, and gives any maximum of the density on a bond between two like atoms of a non-metal or metalloid to those atoms.", "Electrons between the atoms, as in an electride, count as an atom's unless the density has a maximum there.", "The values leave out spin–orbit coupling."], "values": {"mean_charges_e": {"Ca": 1.46, "Ir": -0.64, "Pd": -0.44, "As": -0.24}, "charges_of_unlike_sites_e": {"Pd1": -0.27, "Pd2": -0.52}, "mean_basin_volumes_Å3": {"Ca": 13.8, "Ir": 22.5, "Pd": 19.7, "As": 19.7}}, "structure": {"cell": {"a": 4.289, "c": 10.221}, "sites": [["Ca", "2g", 0, 0.5, 0.2509], ["Ir", "1a", 0, 0, 0], ["Pd", "1b", 0.5, 0.5, 0], ["Pd", "2g", 0, 0.5, 0.6333], ["As", "1c", 0.5, 0.5, 0.5], ["As", "1d", 0, 0, 0.5], ["As", "2g", 0, 0.5, 0.8703]], "relaxed_in": "r²SCAN", "starting_structure": "a calculated one from the Alexandria database"}, "ground_state": {"method": "r²SCAN", "program": "our DFT code", "energy_above_hull_meV_per_atom": 117, "magnetic_order": "none"}, "run_times": {"this_property": ["Our DFT code, r²SCAN single point with Bader charges (10 atoms, 486 k-points): 29 s on 4 vCPUs (AMD EPYC)."]}}